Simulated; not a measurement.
{"formula": "ZnP2O6", "space_group": "Cc", "property": "surface energy and band edges", "of": {"face": "(0 2 1)", "terminations": ["half a plane of O, with O (out of PO2) at 0.58 Å, O (out of PO4) at 1.24 Å, P (out of PO) at 1.46 Å, PO3 (out of ZnPO4) at 1.89 Å and O at 2.16 Å beneath it as cut", "ZnO (out of ZnPO4), with O (out of PO) at 0.51 Å, PO3 (out of PO4) at 0.67 Å, O at 0.97 Å, P at 1.14 Å, PO (out of PO2) at 1.43 Å, O at 1.69 Å, O at 1.85 Å, half a plane of O at 1.95 Å and P at 2.05 Å beneath it as cut"]}, "method": {"name": "r²SCAN on a slab", "program": "dft"}, "notes": ["The cut isn't flat, but goes round some atoms.", "The cut breaks 5.4 Zn–O (1.91 to 1.96 Å) and 0.8 P–O (1.61 Å) bonds per nm², for the two new faces together.", "The slab's two sides differ, so its energy and stress are their means, and any pair of numbers is in the order of the terminations.", "The slab is bare and stoichiometric. A learned potential (PET-OMat) chose its cut.", "The remaining notes are on the crystal's structure and ground state.", "A real form can lie above another if it is made at high pressure or temperature. DFT can also misrank two forms, as r²SCAN puts rutile above anatase, and hcp Co above bcc.", "The gap in r²SCAN is typically 20 to 30% too narrow, by our tests."], "caution": "Some of these results are doubtful; see the notes after them.", "structure": {"cell": {"a": 7.658, "b": 7.628, "c": 16.346, "beta": 92.07}, "sites": [["Zn", "4a", 0, 0.0993, 0], ["Zn", "4a", 0.0896, 0.1937, 0.2155], ["P", "4a", 0.176, 0.2105, 0.7435], ["P", "4a", 0.1893, 0.4806, 0.3554], ["P", "4a", 0.4108, 0.0176, 0.9727], ["P", "4a", 0.4153, 0.2705, 0.108], ["O", "4a", 0.0016, 0.4328, 0.3895], ["O", "4a", 0.0361, 0.3027, 0.6817], ["O", "4a", 0.1177, 0.0316, 0.7657], ["O", "4a", 0.1542, 0.3242, 0.8235], ["O", "4a", 0.2195, 0.3607, 0.2857], ["O", "4a", 0.2204, 0.0371, 0.9563], ["O", "4a", 0.2331, 0.2084, 0.1201], ["O", "4a", 0.3212, 0.4926, 0.4238], ["O", "4a", 0.3515, 0.2314, 0.7088], ["O", "4a", 0.4501, 0.4618, 0.0974], ["O", "4a", 0.478, 0.1515, 0.506], ["O", "4a", 0.4881, 0.1711, 0.0307]], "relaxed_in": "r²SCAN", "starting_structure": "a measured one from the Crystallography Open Database", "slab": {"atoms": 180, "thickness_A": 18.6, "surface_cell": {"a": 7.66, "b": 17.08, "gamma": 100.9}}}, "values": {"mean_surface_energy_J_per_m2": null, "ionisation_energy_eV": null, "electron_affinity_eV": null}, "ground_state": {"method": "r²SCAN", "program": "dft", "energy_above_hull_meV_per_atom": 15, "magnetic_order": "none"}, "notes_on_the_results": {"notes": ["As cut, the slab has an electric field inside, from a polar cut or from charge that passes between its sides, and it wasn't relaxed. Another termination of this face needn't have one. Such a field tilts a slab's levels, and makes its energy depend on its thickness. So its figures are unreliable, and none is given as a value.", "The remaining notes are on the crystal's structure and ground state.", "The crystal lies 15 meV per atom above another structure of this formula, a measured one (COD 1007095) in space group C2/c."], "on_the_method": {"known_error": "None applies, since it gives no value."}}, "run_times": {"this_property": ["The learned potential PET-OMat, first guess at the structure, which DFT may not use (36 atoms): 17 s on 4 vCPUs (AMD EPYC).", "The learned potential PET-OMat, screening and relaxations of candidate slabs, 5 runs: from 4.5 min (at most 128 atoms, 1 face) to 14 min (at most 128 atoms, 13 faces) on 16 vCPUs, summing to 43 min.", "r²SCAN single point, 17 runs: from 15 s (36 atoms, 40 k-points) to 10 min (180 atoms, 32 k-points, cell with vacuum) on 16 vCPUs, summing to 50 min.", "r²SCAN relaxation in a fixed cell, 3 runs (3 k-points, cell with vacuum): from 52 s (108 atoms, 8 steps) to 2.5 min (180 atoms, 10 steps) on 16 vCPUs (AMD EPYC), summing to 4.4 min.", "r²SCAN single point with band energies (180 atoms, 6 k-points, bands at 14 k-points, cell with vacuum): 5.5 min on 16 vCPUs (AMD EPYC).", "r²SCAN single point with band energies, 2 runs (36 atoms, bands at 1 k-point): 19 s (16 k-points) and 20 s (15 k-points) on 4 vCPUs (AMD EPYC).", "HSE06 single point with band energies (36 atoms, 15 k-points, bands at 1 k-point): 28 s on 16 vCPUs (AMD EPYC).", "HSE06 single point (108 atoms, 2 k-points, cell with vacuum): 1.9 min on 16 vCPUs (AMD EPYC).", "Together these used 28 vCPU-hours.", "These runs were for 5 cuts of its faces together."]}}